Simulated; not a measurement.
{"material": "amorphous Ag₂₁Te₇₉", "nominal_atomic_percent": {"Ag": 21.0, "Te": 79.0}, "how_its_cells_were_made": "The learned potential PET-MAD-S 1.6 cooled 6 melts of about 100 atoms (starting temperature 800 to 900 K) at 6.1 to 7 K/ps, under 1 GPa and with its pressure corrected to DFT's, to 45% of their starting temperature, and then to 300 K in a few ps. VASP, in r²SCAN+rVV10 without spin, then relaxed each glass's atoms and volume at 0 K. The melts were cooled under a load, which was chosen to bring six trial glasses near their measured densities. So fast a quench leaves more disorder than a real glass has, and the composition may really crystallise or unmix.", "cell": "Number 5 of 6. One cell's values scatter about the glass's.", "atoms_in_the_cell": {"Ag": 22, "Te": 81}, "structure": {"method": "A learned potential's quench, last relaxed in r²SCAN+rVV10 by our DFT code.", "cubic_cell_side_angstrom": 14.831, "positions_angstrom": {"Ag": [[9.51, 1.94, 2.03], [1.11, 8.86, 13.65], [7.33, 12.57, 11.77], [14.41, 1.12, 13.73], [11.5, 9.28, 10.93], [9.23, 4.67, 0.65], [0.39, 5.08, 6.24], [2.84, 5.86, 9.25], [5.63, 12.95, 6.58], [11.5, 5.21, 9.14], [11.42, 10.09, 8.15], [11.84, 7.33, 3.77], [3.84, 8.76, 6.53], [13.77, 6.44, 1.66], [14.11, 1.88, 9.93], [3.19, 12.34, 10.05], [0.43, 13.49, 4.2], [8.29, 6.82, 6.88], [7.22, 4.35, 5.51], [14.32, 9.17, 5.23], [5.01, 1.69, 11.52], [10.99, 9.94, 2.08]], "Te": [[8.87, 14.8, 5.55], [4.96, 13.88, 12.62], [13.7, 14.07, 1.94], [13.58, 9.09, 2.55], [8.89, 12.64, 0.75], [0.71, 4.16, 8.83], [0.69, 2.8, 4.6], [3.94, 3.43, 3.1], [0.79, 2.89, 0.74], [5.83, 7.1, 5.3], [10.22, 4.15, 5.3], [4.48, 0.74, 3.6], [1.72, 11.36, 12.23], [7.2, 10.56, 9.63], [9.3, 6.44, 2.81], [2.8, 6.94, 12.47], [2.34, 12.94, 14.58], [11.49, 2.64, 10.32], [10.57, 1.41, 7.77], [3.34, 2.54, 14.45], [7.58, 2.57, 11.15], [4.58, 8.99, 11.87], [10.52, 5.64, 12.95], [2.17, 8.46, 8.79], [11.75, 0.49, 13.88], [2.71, 13.38, 5.95], [8.85, 4.15, 7.83], [2.6, 3.04, 11.87], [13.6, 11.79, 5.75], [13.57, 3.81, 12.26], [11.05, 11.69, 4.32], [6.18, 0.41, 7.98], [4.71, 8.48, 1.13], [12.7, 4.34, 3.17], [7.08, 3.34, 14.21], [6.44, 4.37, 2.13], [8.22, 0.67, 14.64], [13.21, 8.92, 13.11], [14.0, 5.93, 10.41], [11.62, 7.45, 14.83], [3.77, 0.18, 9.39], [8.35, 8.97, 2.12], [6.9, 11.08, 14.19], [5.72, 14.47, 0.44], [1.12, 0.57, 11.5], [11.63, 3.13, 0.88], [4.6, 11.64, 2.75], [7.67, 9.46, 5.16], [10.01, 7.05, 10.6], [12.97, 2.25, 5.92], [2.21, 1.81, 6.8], [2.02, 0.06, 2.36], [8.16, 0.03, 10.07], [6.82, 7.4, 11.56], [13.76, 10.59, 9.71], [10.9, 14.35, 3.59], [12.31, 5.77, 6.52], [1.96, 8.92, 1.5], [9.4, 12.01, 8.46], [4.32, 6.06, 14.69], [11.9, 13.72, 7.84], [6.87, 12.11, 4.3], [2.76, 10.83, 4.65], [6.2, 7.21, 8.76], [4.5, 4.36, 6.1], [10.65, 8.17, 6.31], [14.68, 11.88, 0.64], [14.48, 0.44, 7.56], [14.34, 8.2, 7.99], [1.68, 6.35, 2.66], [1.57, 7.33, 5.23], [0.25, 5.32, 14.25], [11.13, 11.49, 14.41], [1.04, 12.19, 7.98], [5.25, 4.61, 8.91], [14.08, 12.82, 11.7], [4.83, 10.92, 8.27], [10.2, 11.73, 11.65], [8.42, 8.8, 13.97], [7.68, 2.02, 4.03], [11.34, 14.46, 11.24]]}}, "density": {"method": "The volume that VASP's r²SCAN+rVV10 gave after the learned potential's quench.", "known_error": "It was about 4% under the measured density in 32 chalcogenide glasses and films.", "g_per_cm3": 6.47}, "thermal_conductivity": {"method": "Calculated by the harmonic theory of Allen and Feldman, in r²SCAN+rVV10 without spin, by our plane-wave PAW DFT code. That relaxed the cell's atoms again at its volume, to 0.003 eV/Å, and found its force constants by perturbation theory, at 420 eV and Γ. They were interpolated to 4×4×4 wavevectors. The long-ranged forces of the Born charges are left out in this cell, where the filled and empty levels at that k-point, which may be a defect's, lie within 0.5 eV, and the levels there are smeared by 0.05 eV. A mode's diffusivity sums its couplings to the others by the heat flux, and we gave that sum's delta function a Gaussian's standard deviation of 0.25 meV, which is four spacings of the lower half of the modes. The modes have Bose–Einstein statistics, and the structure is frozen at every temperature. Anharmonicity, the long free paths of sound waves, any electrons' heat and a film's interfaces are left out.", "known_error": "It usually reads low, and it failed its check on changes. For about 35 chalcogenide glasses and films at room temperature, it gave a median of about 0.75 of the measured value, and 0.6 to 1.15 for eight in ten. Most bulk selenides read about 0.7, as did Ge₂Sb₂Te₅, the best-measured film, while one laboratory's films and two Te-rich glasses mostly read high. It followed the changes among bulk Ge–Ga–Se glasses, but among like tellurides it did worse than assuming none. Other temperatures are unchecked, and many such glasses soften or crystallise below 600 K.", "at_300_k_w_per_m_k": 0.154, "along_x_y_and_z_at_300_k_w_per_m_k": [0.16, 0.149, 0.154], "by_temperature_w_per_m_k": {"100 K": 0.146, "150 K": 0.151, "200 K": 0.153, "250 K": 0.154, "300 K": 0.154, "400 K": 0.155, "500 K": 0.155, "600 K": 0.155}}, "run_times": ["r²SCAN+rVV10 relaxation, perturbation theory and Allen–Feldman sums in our DFT code (103 atoms): 4,981 s on 16 vCPUs (AMD EPYC)."]}